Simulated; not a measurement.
{"series": "Core levels of the products of the adsorption of the hydrogen halides on bare amorphous HfO₂", "what_changes": "the halogen", "about": "These values are gathered from the members' own records, and the series may have further members that aren't given here. A pair of members is compared in the methods that have both. The methods disagree on it if two put it in opposite orders, each by more than any stated margin, and it's otherwise too close to tell if one is within that margin. Signs are counted likewise. A percentage is null where the mean size is within the margin. Agreement between methods doesn't show that they're right.", "quantities": [{"quantity": "shift of the named atom's line from the free molecule's, in eV", "methods_and_checks": ["Plane-wave PAW DFT in VASP 6.6.1, as the difference of total energies with and without a core hole, corrected on a surface for the hole's periodic images. Each functional takes the same structure, which r²SCAN+rVV10 in our DFT code relaxed, mostly from a learned potential's proposal. Each element's binding energies are tied to one measured line, so the functionals' agreement on their size shows little, and it's their changes between members that test them. The runs have a frozen core, and on our test molecules r²SCAN's 2p shifts of Al, Si, P and S were on average 6 to 7% larger than all-electron PySCF's, by up to 0.6 eV, and some metals' were off by as large a share or more. A small shift whose initial- and final-state parts nearly cancel can be off by a larger one. A member with unlike atoms of an element gives the sort that its note names. Unless the quantity names an element, that atom can be of another element from one member to the next, as the one that binds comes first. Outside metals each face has its own zero, its vacuum level, so a change of binding energy between faces includes that of their potentials, and spectra wouldn't show it as it stands. Members can differ in their site and coverage, and their own records have the known errors."], "members": [{"member": "HF", "note": "1s of F, bonded to Hf of the surface; counted from free HF's F bonded to H; its sort is unchecked against measurements", "r²SCAN": -4.68, "HSE06": -4.73, "PBEsol": -4.64}, {"member": "HCl", "note": "2p3/2 of Cl, bonded to Hf of the surface; counted from free HCl's Cl bonded to H; its sort is unchecked against measurements", "r²SCAN": -3.79, "HSE06": -3.78, "PBEsol": -3.74}, {"member": "HBr", "note": "3d5/2 of Br, bonded to Hf of the surface; counted from free HBr's Br bonded to H; its sort is unchecked against measurements", "r²SCAN": -3.49, "HSE06": -3.47, "PBEsol": -3.43}], "agreement": {"margin": 0.1, "all methods": {"on_each_member's_sign": {"agree": 3, "disagree": 0}, "on_each_pair's_order": {"agree": 3, "disagree": 0}}, "HSE06 against r²SCAN": {"on_each_member's_sign": {"agree": 3, "disagree": 0}, "on_each_pair's_order": {"agree": 3, "disagree": 0}, "mean_difference": -0.00667, "mean_absolute_difference_as_percent_of_the_mean_size": 0.7, "mean_absolute_difference_in_changes_between_members_as_percent_of_their_mean_size": 5.9}, "PBEsol against r²SCAN": {"on_each_member's_sign": {"agree": 3, "disagree": 0}, "on_each_pair's_order": {"agree": 3, "disagree": 0}, "mean_difference": 0.05, "mean_absolute_difference_as_percent_of_the_mean_size": 1.3, "mean_absolute_difference_in_changes_between_members_as_percent_of_their_mean_size": 1.7}}}, {"quantity": "shift from the substrate's own line, of a surface atom that the species has changed, in eV", "methods_and_checks": ["Plane-wave PAW DFT in VASP 6.6.1, as the difference of total energies with and without a core hole, corrected on a surface for the hole's periodic images. Each functional takes the same structure, which r²SCAN+rVV10 in our DFT code relaxed, mostly from a learned potential's proposal. Each element's binding energies are tied to one measured line, so the functionals' agreement on their size shows little, and it's their changes between members that test them. The runs have a frozen core, and on our test molecules r²SCAN's 2p shifts of Al, Si, P and S were on average 6 to 7% larger than all-electron PySCF's, by up to 0.6 eV, and some metals' were off by as large a share or more. A small shift whose initial- and final-state parts nearly cancel can be off by a larger one. A member with unlike atoms of an element gives the sort that its note names. Unless the quantity names an element, that atom can be of another element from one member to the next, as the one that binds comes first. Outside metals each face has its own zero, its vacuum level, so a change of binding energy between faces includes that of their potentials, and spectra wouldn't show it as it stands. Members can differ in their site and coverage, and their own records have the known errors."], "members": [{"member": "HF", "note": "4f7/2 of surface Hf bonded to 5 O, and to F of the species; its sort is unchecked against measurements", "r²SCAN": 0.32, "HSE06": 0.34, "PBEsol": 0.31}, {"member": "HCl", "note": "4f7/2 of surface Hf bonded to 5 O, and to Cl of the species; its sort is unchecked against measurements", "r²SCAN": 0.31, "HSE06": 0.31, "PBEsol": 0.28}, {"member": "HBr", "note": "4f7/2 of surface Hf bonded to 5 O, and to Br of the species; its sort is unchecked against measurements", "r²SCAN": 0.27, "HSE06": 0.27, "PBEsol": 0.24}], "agreement": {"margin": 0.1, "all methods": {"on_each_member's_sign": {"agree": 3, "disagree": 0}, "on_each_pair's_order": {"agree": 0, "disagree": 0, "too_close_to_tell": 3}}, "HSE06 against r²SCAN": {"on_each_member's_sign": {"agree": 3, "disagree": 0}, "on_each_pair's_order": {"agree": 0, "disagree": 0, "too_close_to_tell": 3}, "mean_difference": 0.00667, "mean_absolute_difference_as_percent_of_the_mean_size": 2.2, "mean_absolute_difference_in_changes_between_members_as_percent_of_their_mean_size": null}, "PBEsol against r²SCAN": {"on_each_member's_sign": {"agree": 3, "disagree": 0}, "on_each_pair's_order": {"agree": 0, "disagree": 0, "too_close_to_tell": 3}, "mean_difference": -0.0233, "mean_absolute_difference_as_percent_of_the_mean_size": 7.8, "mean_absolute_difference_in_changes_between_members_as_percent_of_their_mean_size": null}}}]}